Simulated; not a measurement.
{"formula": "Yb7Au3", "space_group": "P6_3mc", "property": "orbital make-up of the electronic states", "method": {"name": "r²SCAN, with Löwdin's projections of the states", "program": "our DFT code", "known_error": "In our tests on 61 crystals, our DFT code and VASP agreed within 0.05 eV on a centre and 1 point on a share nine times in ten, but another choice of orbitals often changes a share by 10 to 60% of itself, and typically moves a centre by 0.1 eV, or by 0.3 for an early metal's d and 0.7 for a metal's p."}, "notes": ["Our DFT code projects the states on free atoms' orbitals, made orthogonal by Löwdin's method, and our own script averages over energy, so counts and shares are approximate.", "A shell's centre is the mean energy of the middle 80% of its filled states, over all its element's atoms, and its marks are the means around their 10% and 90% points. Its count includes its share of the bonds, so a formally empty shell has one too.", "Energies are from the Fermi level, and states are counted down to −12 eV, or −17 for Yb 5d. A shell may have gaps between its marks, so its centre is a mean and needn't be a level. Weight in a distant band can pull a mark far out, and the centre too.", "Densities of states are of both spins, and are converged to about 5%, except beside narrow peaks and in dips. Those at the Fermi level are averaged over about 0.1 eV, so beside a steep edge they take in its tail.", "The rest of the states lies in shells that aren't named, such as most elements' outer s, or in no orbital, as between the atoms. Most metals' empty p shells aren't projected on, so their neighbours' counts and shares take in part of that weight.", "The d shell of Yb is wide enough to take in part of the neighbours' states, so its weight in the filled states and at the Fermi level can be too high.", "These states are calculated without spin–orbit coupling, which would split Au 5d and Yb 4f.", "The remaining notes are on the crystal's structure and ground state.", "r²SCAN binds trivalent Yb too weakly, by about 0.6 eV for each Yb atom beyond its usual error, and divalent YbCl₂ by 0.4, in our tests against measurement. It also puts Yb's filled 4f levels too high, which narrows the gap of a compound of divalent Yb or closes it."], "structure": {"cell": {"a": 10.128, "c": 6.401}, "sites": [["Yb", "2b", "1/3", "2/3", 0], ["Yb", "6c", 0.126, 0.874, 0.2009], ["Yb", "6c", 0.4605, 0.5395, 0.488], ["Au", "6c", 0.1897, 0.8103, 0.7662]], "relaxed_in": "r²SCAN", "starting_structure": "a calculated one from the Materials Project"}, "values": {"filled_shells": {"Yb 5d": {"electrons_per_atom": 1.6, "centre_eV": -2.28, "lower_mark_eV": -5.4, "upper_mark_eV": -0.3}, "Yb 4f": {"electrons_per_atom": 13.8, "centre_eV": -0.37, "lower_mark_eV": -0.5, "upper_mark_eV": -0.3}, "Au 5d": {"electrons_per_atom": 9.5, "centre_eV": -5.26, "lower_mark_eV": -5.5, "upper_mark_eV": -5.0}}, "states_at_the_fermi_level_per_eV_per_atom": 0.83, "mean_states_per_eV_per_atom_in_ranges_from_the_fermi_level": {"−1.5 to 0 eV": 6.88, "−0.3 to 0 eV": null, "0 to 0.3 eV": 0.81, "0 to 1.5 eV": 1.09}, "shares_at_the_fermi_level_percent": {"Yb 5d": 47, "Yb 4f": 37, "Au 5d": 2, "the rest": 14}, "states_at_the_fermi_level_per_eV_per_atom_of_its_element": {"Yb 5d": 0.56, "Yb 4f": 0.44, "Au 5d": 0.053}}, "ground_state": {"method": "r²SCAN", "program": "our DFT code", "energy_above_hull_meV_per_atom": 0, "magnetic_order": "none"}, "notes_on_the_results": {"notes": ["No mean is given from −0.3 to 0 eV, since so many states lie near the range's far end that the table's steps of 0.05 eV, with a slight error in the Fermi level, could change it by over a tenth.", "Within 1.5 eV of the Fermi level the density of states, per eV and atom and averaged over about 0.1 eV, is highest (40.90) at −0.35 eV. It stays above half of that from −0.47 to −0.28 eV. Within 1.5 eV of the Fermi level it is lowest (0.37) at −1.30 eV."]}, "run_times": {"this_property": ["Our DFT code, r²SCAN single point with density of states (20 atoms, 96 k-points, 640-point k-mesh for the density of states): 6.3 min on 16 vCPUs (Intel Xeon)."]}}